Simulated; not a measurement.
{"formula": "SrAg7Al5", "space_group": "Imm2", "property": "optical response and colour of a metal", "method": {"name": "r²SCAN", "program": "dft", "known_error": "In our tests on 21 metals, its reflectance near 633 nm missed the measured one by 4 percentage points in the median, but by 19 to 28 in copper, TiN and AuAl₂, and in an earlier test by 38 in VN."}, "notes": ["The spectrum is that of independent particles, without local fields or spin–orbit coupling. The free electrons' damping isn't calculated, but taken as 0.1 eV. The transitions between bands are smeared by 0.1 eV, and their lifetimes, which would smooth peaks and dips, are left out.", "A reflectance is a flat surface's at normal incidence, and the colour is that of its mirror reflection in daylight. They and ε are means over polarisations. The film is free-standing and has that mean ε, and the sunlight is AM1.5G. The sphere is far smaller than the wavelength, and a value for a range is a mean over photon energy.", "r²SCAN puts the filled d bands of Ag too high, so any transitions from them begin too low, in a true metal by some tenths of an eV.", "The lowest plasmon is taken as the first energy at which ε₁ rises through zero with an ε₂ under 2, or under 5 if that zero is sharp. The strongest peak of energy loss can lie far higher. Over 8 eV ε₁ often grazes zero, so the plasmon can be many eV wide, and another zero could have counted. Its energy hasn't been tested against measurement."], "values": {"unscreened_plasma_energy_of_free_electrons_eV": 4.27, "least_unscreened_plasma_energy_over_polarisations_eV": 3.67, "polarisation_of_plasmon_and_onset": "along a", "lowest_plasmon_eV": 8.78, "interband_onset_eV": null, "reflectance_percent": {"450 nm": 66, "550 nm": 67, "633 nm": 68, "650 nm": 69}, "permittivity_at_633_nm": {"ε1": -13, "ε2": 21}, "interband_ε2": {"0.5 eV": 121, "0.75 eV": 68, "1 eV": 50, "1.25 eV": 39, "1.5 eV": 29, "2 eV": 20, "3 eV": 9.8, "5 eV": 4.4}, "plasmonic_quality_−ε1/ε2_at_633_nm": 0.63, "colour_CIELAB": {"L*": 86, "a*": -1, "b*": 1, "C*": 1}, "sunlight_absorbed_by_an_opaque_piece_percent": 29, "daylight_through_a_10_nm_film_percent": 21, "width_of_hyperbolic_range_eV": 0.0, "absorption_of_a_small_sphere_in_water_um2_per_um3": {"400 to 700 nm": 15, "700 to 1350 nm": 3.7}, "mean_interband_ε2_from_800_to_2500_nm": 56}, "structure": {"cell": {"a": 5.398, "b": 9.384, "c": 9.273}, "sites": [["Sr", "2a", 0, 0, 0], ["Ag", "2a", 0, 0, 0.3389], ["Ag", "2a", 0, 0, 0.6512], ["Ag", "2b", 0, 0.5, 0.2763], ["Ag", "4d", 0, 0.2873, 0.5075], ["Ag", "4d", 0, 0.3464, 0.9984], ["Al", "2b", 0, 0.5, 0.7315], ["Al", "8e", 0.2485, 0.2531, 0.2541]], "relaxed_in": "r²SCAN", "starting_structure": "a calculated one from the Alexandria database"}, "ground_state": {"method": "r²SCAN", "program": "dft", "energy_above_hull_meV_per_atom": 5, "magnetic_order": "none"}, "notes_on_the_results": {"notes": ["The free electrons' plasma energy is 4.27 eV (4.6 along a, 4.5 along b and 3.7 along c). The plasmon is given for light polarised along a, where the crystal conducts best. With the transitions between bands, the lowest plasmon lies at 8.78 eV, where that polarisation's ε₁ rises through zero and ε₂, with the free electrons' part, is 1.7.", "For light polarised along a, the ε₂ of the transitions between bands is already over 1 at 0.3 eV, the lowest energy that is looked at, so no onset is given. A clear window, in which it stays under 1 just above the plasmon, is looked for only where the plasmon lies under 5 eV.", "At 633 nm, depending on the polarisation, it reflects 70% along a, 70% along b and 65% along c, a contrast of 6 points by the unrounded values.", "The absorption of a small sphere of it in water has no strong, clear peak between 0.5 and 5 eV, but rises to 115 μm² per μm³ by 5 eV. The sphere's plasmon needs ε₁ near −3.5 and a small ε₂."]}, "run_times": {"this_property": ["r²SCAN single point with independent-particle optics (13 atoms, 256 k-points, 128-point k-mesh for the optics, 155 bands, k·p interpolation between the k-points): 2.8 min on 4 vCPUs (AMD EPYC)."]}}